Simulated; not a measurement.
{"subject": "A step of wet etching: the Si–N bond of Si(CH₃)₂(NH₂)–NHSiH₃, attacked in water by HF, with 3 further water molecules", "context": "The cluster is a free molecule that stands for one site of SiCN, with no lattice to hold it. The etchant is met in dilute HF. Clusters and etchants are crossed systematically, so this needn't be a workable etch, and one step's rate isn't a film's etch rate.", "cluster_smiles": "C[Si:1](C)(N)[NH:2][SiH3]", "etchant_smiles": "[FH:3]", "numbered_atoms": "1 is the centre, 2 leaves it, and 3 or an atom like it attacks. Protons on N, O, S and halogens are free to move, so the names are of the starting forms.", "total_charge": 0, "method": {"search": "A learned potential (OrbMol-v2), with a correction for the solvent that we fitted to DFT, searched at random for the complexes, intermediates and saddles, with protons passing directly or by way of the other molecules. It kept only paths on which the named etchant breaks the named bond, though a water may bind the centre too, and which leave the cluster's other bonds whole. So an attack by another of the molecules, on another bond or on a capping group may be faster. Most of that search ran on a quicker network that we taught to copy the potential, which then refined the lowest. All structures are closed shells, so no path by way of radicals, or of the solid's own electrons and holes, was searched.", "structures_and_vibrations": "B3LYP-D4 in PySCF, in a C-PCM continuum of water with SMD's radii (but at least 2 Å for metals), then converged the lowest candidates, followed each saddle downhill to both its ends by relaxations in short steps, and gave the vibrations, by differences of its forces. Its basis is def2-SVP on H to F, and def2-TZVP on heavier atoms without the main groups' f functions, with diffuse functions on N, chalcogens and halogens. Every structure, vibration and energy here is from DFT or beyond. ", "energies": "Final energies are single points by PySCF, in the def2-TZVPD basis with density fitting, in SMD's continuum of water at 25 °C, with SMD18's radii for Br and I and at least 2 Å for each metal. Elements past Kr have def2's scalar-relativistic core potentials, and there is no other relativity, no spin–orbit coupling and no counterpoise correction. The second continuum is C-PCM, with 1.2 times the van der Waals radii (1.32 Å for H, and at least 2.4 Å for metals) and no surface tensions. The values in a vacuum are on the same structures. There most ions with two or more negative charges don't bind their last electrons, which only the basis holds in. CCSD(T) is a composite estimate of its basis limit in a vacuum, with ωB97M-V's solvation energy added: Hartree–Fock in quadruple zeta, MP2's correlation extrapolated from triple and quadruple zeta (both by PySCF), and Psi4's DLPNO-CCSD(T) less its local MP2 in triple zeta, with its normal cut-offs, but for a tight one on pairs and looser ones on triples. The bases are jun-cc-pV(n+d)Z for H, B to F and Al to Cl, cc-pwCVnZ for the d block, and aug-cc-pwCVnZ less its highest diffuse shell for the heavier p block, with core potentials from Cu on. The d block's outer cores and the heavier p block's d shells are correlated, and other cores are frozen. On 14 small reactions of ours, the local approximation was 0.014 eV (0.6% of their mean size) from canonical CCSD(T) on average, and at most 0.04 eV (3%), and bound every complex a little too weakly. ωB97M-V was repeated in def2-QZVPPD, as a check of the basis. Psi4 repeated ωB97M-V as a second code, with PCMSolver's IEF-PCM on the same spheres, in the median of five tilings. It began from PySCF's orbitals in a small basis, and took from PySCF SMD's surface tensions and any core potentials' integrals.", "charges_and_bond_orders": "Charges, Wiberg's bond orders (both in intrinsic atomic orbitals) and frontier levels are ωB97M-V's in SMD. Atoms are numbered by their lines in that point's own structure, and angles are in degrees.", "free_energies": "A free energy adds to each method's energy the zero-point and thermal terms of a rigid rotor and harmonic oscillator, with Grimme's free-rotor entropy for soft modes, at 1 mol/L. Each state is the lowest arrangement that was found for it, with no symmetry number or entropy of conformers, so values are for one bond. Changes of conformer and of hydrogen bonds, the moves of protons away from an intermediate's centre or within the reactants' and products' complexes, and a metal's uptake of water are all taken to be fast.", "barriers_and_rates": "The barrier is the largest rise in free energy along the path, from the separate reactants, their complex, or any intermediate that is reached before that rise's top. B3LYP-D4, with estimated thermal terms, judges which minima off the path are so reached. But where such a minimum seemed deep enough to raise the barrier, and its way in lay within about 30 kJ/mol of that top, ωB97M-V at 25 °C settles it for all methods. Every method's barrier is along the path that is lowest by ωB97M-V, which needn't be its own lowest. Rates are Eyring's, with no tunnelling or recrossing. The continuum is that of pure water at 25 °C at every temperature, which is a rough stand-in for a hot or concentrated bath, and its own entropy is counted in the energy. Bringing molecules together costs a gas's entropy here, so a barrier from the separate reactants probably grows too fast with temperature, by roughly 15 kJ/mol in 100 K, and these rates give no reliable activation energy."}, "known_errors": "These calculations missed their check against measurements, in every method. On 31 measured rates of molecules in water, ωB97M-V's barriers are 13 kJ/mol (17%) off on average, which is over a hundredfold in rate. It orders 49 of 53 clearly different pairs of molecules' rates rightly, but its differences are about as far off as the measured ones are large. Against 19 etch rates of Si, Ge and their compounds, each taken as one site's barrier, it's 27 kJ/mol (30%) off, and orders only 16 of 21 clear pairs rightly, so it doesn't predict selectivities. Its 22 activation energies are 30 kJ/mol (51%) too low on average. No molecule tested an oxidation, fluoride's attack on Si, or any bond of Si or Ge but Si–O, and nothing tested HfO₂, ZrO₂, a low-k film or any III–V compound but AlN. For Si–N bonds, ωB97M-V's barriers are 38 kJ/mol (40%) too low on average against six etch rates of silicon nitride, and they wrongly make it faster than silica in dilute HF. In our own tests, three new searches in place of the one, with an earlier and less thorough way of following them up, moved 102 barriers by 4 kJ/mol (6%) on average, 13 of them by over 10, and by at most 26. Converging and vibrating the structures again in a triple-zeta basis on every atom moved 21 smaller cases' barriers by 1.2 kJ/mol (1.4%) on average, and by at most 4. The forces leave out the grid's response. Adding it, on a finer grid, moved 34 structures' free energies by 0.3 kJ/mol on average (0.4% of a typical barrier), and by at most 3.", "separate_reactants": {"about": "The zero of every level is the cluster alone at 1 mol/L, and the etchant together with its waters at 1 mol/L, each in the continuum.", "cluster": {"centre": "Si2", "centre's_charge": 1.62, "centre's_neighbours": [{"atoms": "Si2–N5", "group": "NH(Si), which leaves", "length_ang": 1.748, "bond_order": 0.73, "charge": -1.2, "hydrogen_bonds_accepted": 0}, {"atoms": "Si2–C1", "group": "CH₃", "length_ang": 1.865, "bond_order": 0.81, "charge": -0.91, "angle_from_the_leaving_atom": 110}, {"atoms": "Si2–C3", "group": "CH₃", "length_ang": 1.864, "bond_order": 0.81, "charge": -0.91, "angle_from_the_leaving_atom": 109}, {"atoms": "Si2–N4", "group": "NH₂", "length_ang": 1.728, "bond_order": 0.83, "charge": -1.04, "hydrogen_bonds_accepted": 0, "angle_from_the_leaving_atom": 109}], "highest_filled_eV": -9.219, "lowest_empty_eV": 0.959, "imaginary_modes_counted_as_real_per_cm": ["16i"]}, "etchant_with_its_waters": {"molecules": "HF + 3 H₂O", "highest_filled_eV": -11.694}}, "mechanism": "associative: the centre takes a new group, and the bond breaks afterwards", "lowest_path_found": [{"point": "the reactants' complex", "molecules": "Si₂C₂H₁₃N₂⁺ + F⁻ + 3 H₂O", "free_energy_at_25_C_kJ_per_mol": {"ωB97M-V": -8.2, "PBE0-D3(BJ)": -13.4, "r²SCAN-D4": -12.9, "LC-ωPBE-D3(BJ)": -13.0, "ωB97M-V in C-PCM": 0.8}, "energy_without_thermal_terms_by_ωB97M-V_kJ_per_mol": -70.6, "centre": "Si2", "centre's_charge": 1.61, "centre's_neighbours": [{"atoms": "Si2–N5", "group": "NH(Si), which leaves", "length_ang": 1.71, "bond_order": 0.85, "charge": -1.18, "hydrogen_bonds_accepted": 0}, {"atoms": "Si2–C1", "group": "CH₃", "length_ang": 1.849, "bond_order": 0.87, "charge": -0.91, "angle_from_the_leaving_atom": 111}, {"atoms": "Si2–C3", "group": "CH₃", "length_ang": 1.849, "bond_order": 0.86, "charge": -0.9, "angle_from_the_leaving_atom": 113}, {"atoms": "Si2–N4", "group": "NH₃", "length_ang": 1.845, "bond_order": 0.58, "charge": -0.81, "hydrogen_bonds_accepted": 0, "angle_from_the_leaving_atom": 106}], "imaginary_modes_counted_as_real_per_cm": ["26i"]}, {"point": "saddle 1", "what": "Between the two ends of its descents, Si2–F7 forms.", "unstable_mode_per_cm": "94i", "that_mode_mostly_changes": ["Si2–F7"], "free_energy_at_25_C_kJ_per_mol": {"ωB97M-V": 7.3, "PBE0-D3(BJ)": 12.7, "r²SCAN-D4": 8.4, "LC-ωPBE-D3(BJ)": 6.3, "ωB97M-V in C-PCM": 26.5}, "energy_without_thermal_terms_by_ωB97M-V_kJ_per_mol": -47.1, "centre": "Si2", "centre's_charge": 1.59, "centre's_neighbours": [{"atoms": "Si2–N5", "group": "NH(Si), which leaves", "length_ang": 1.721, "bond_order": 0.83, "charge": -1.17, "hydrogen_bonds_accepted": 0}, {"atoms": "Si2–C1", "group": "CH₃", "length_ang": 1.857, "bond_order": 0.85, "charge": -0.9, "angle_from_the_leaving_atom": 119}, {"atoms": "Si2–C3", "group": "CH₃", "length_ang": 1.854, "bond_order": 0.88, "charge": -0.89, "angle_from_the_leaving_atom": 116}, {"atoms": "Si2–N4", "group": "NH₃", "length_ang": 1.923, "bond_order": 0.51, "charge": -0.76, "hydrogen_bonds_accepted": 0, "angle_from_the_leaving_atom": 98}, {"atoms": "Si2–F7", "group": "F", "length_ang": 2.504, "bond_order": 0.12, "charge": -0.65, "hydrogen_bonds_accepted": 3, "angle_from_the_leaving_atom": 82}]}, {"point": "intermediate 1", "what": "an adduct", "molecules": "Si₂C₂H₁₃N₂F + 3 H₂O", "free_energy_at_25_C_kJ_per_mol": {"ωB97M-V": -28.0, "PBE0-D3(BJ)": -21.1, "r²SCAN-D4": -26.9, "LC-ωPBE-D3(BJ)": -24.9, "ωB97M-V in C-PCM": -18.9}, "energy_without_thermal_terms_by_ωB97M-V_kJ_per_mol": -98.8, "centre": "Si2", "centre's_charge": 1.62, "centre's_neighbours": [{"atoms": "Si2–N5", "group": "NH(Si), which leaves", "length_ang": 1.767, "bond_order": 0.75, "charge": -1.15, "hydrogen_bonds_accepted": 1}, {"atoms": "Si2–C1", "group": "CH₃", "length_ang": 1.878, "bond_order": 0.82, "charge": -0.9, "angle_from_the_leaving_atom": 121}, {"atoms": "Si2–C3", "group": "CH₃", "length_ang": 1.876, "bond_order": 0.81, "charge": -0.9, "angle_from_the_leaving_atom": 120}, {"atoms": "Si2–N4", "group": "NH₃", "length_ang": 2.092, "bond_order": 0.37, "charge": -0.77, "hydrogen_bonds_accepted": 0, "angle_from_the_leaving_atom": 87}, {"atoms": "Si2–F7", "group": "F", "length_ang": 1.774, "bond_order": 0.43, "charge": -0.62, "hydrogen_bonds_accepted": 1, "angle_from_the_leaving_atom": 88}]}, {"point": "saddle 2", "what": "Between the two ends of its descents, H25 moves from O8 to N5.", "unstable_mode_per_cm": "771i", "that_mode_mostly_changes": ["O8–H25", "N5–H25"], "free_energy_at_25_C_kJ_per_mol": {"ωB97M-V": 23.2, "PBE0-D3(BJ)": 20.7, "r²SCAN-D4": 10.7, "LC-ωPBE-D3(BJ)": 20.5, "ωB97M-V in C-PCM": 34.8}, "energy_without_thermal_terms_by_ωB97M-V_kJ_per_mol": -31.4, "note": "By ωB97M-V, with the thermal terms, it lies under a neighbouring minimum, and so is no barrier from that side.", "centre": "Si2", "centre's_charge": 1.65, "centre's_neighbours": [{"atoms": "Si2–N5", "group": "NH₂(Si), which leaves", "length_ang": 1.92, "bond_order": 0.52, "charge": -1.02, "hydrogen_bonds_accepted": 0}, {"atoms": "Si2–C1", "group": "CH₃", "length_ang": 1.868, "bond_order": 0.83, "charge": -0.9, "angle_from_the_leaving_atom": 96}, {"atoms": "Si2–C3", "group": "CH₃", "length_ang": 1.869, "bond_order": 0.83, "charge": -0.9, "angle_from_the_leaving_atom": 98}, {"atoms": "Si2–N4", "group": "NH₃", "length_ang": 2.074, "bond_order": 0.39, "charge": -0.76, "hydrogen_bonds_accepted": 0, "angle_from_the_leaving_atom": 168}, {"atoms": "Si2–F7", "group": "F", "length_ang": 1.667, "bond_order": 0.57, "charge": -0.6, "hydrogen_bonds_accepted": 0, "angle_from_the_leaving_atom": 86}], "other_changing_bonds": [{"atoms": "N5–H25", "length_ang": 1.216, "bond_order": 0.51}, {"atoms": "O8–H25", "length_ang": 1.316, "bond_order": 0.35}]}, {"point": "intermediate 2", "what": "an adduct", "molecules": "Si₂C₂H₁₄N₂F⁺ + OH⁻ + 2 H₂O", "free_energy_at_25_C_kJ_per_mol": {"ωB97M-V": 27.8, "PBE0-D3(BJ)": 27.1, "r²SCAN-D4": 18.4, "LC-ωPBE-D3(BJ)": 25.8, "ωB97M-V in C-PCM": 44.7}, "energy_without_thermal_terms_by_ωB97M-V_kJ_per_mol": -37.9, "centre": "Si2", "centre's_charge": 1.64, "centre's_neighbours": [{"atoms": "Si2–N5", "group": "NH₂(Si), which leaves", "length_ang": 1.972, "bond_order": 0.47, "charge": -0.97, "hydrogen_bonds_accepted": 0}, {"atoms": "Si2–C1", "group": "CH₃", "length_ang": 1.865, "bond_order": 0.84, "charge": -0.9, "angle_from_the_leaving_atom": 96}, {"atoms": "Si2–C3", "group": "CH₃", "length_ang": 1.864, "bond_order": 0.84, "charge": -0.9, "angle_from_the_leaving_atom": 94}, {"atoms": "Si2–N4", "group": "NH₃", "length_ang": 2.032, "bond_order": 0.42, "charge": -0.76, "hydrogen_bonds_accepted": 0, "angle_from_the_leaving_atom": 168}, {"atoms": "Si2–F7", "group": "F", "length_ang": 1.669, "bond_order": 0.57, "charge": -0.58, "hydrogen_bonds_accepted": 1, "angle_from_the_leaving_atom": 85}]}, {"point": "saddle 3", "what": "Between the two ends of its descents, Si2–N5 breaks and H18 moves from N4 to O8.", "unstable_mode_per_cm": "933i", "that_mode_mostly_changes": ["O8–H18", "N4–H18"], "free_energy_at_25_C_kJ_per_mol": {"ωB97M-V": 30.8, "PBE0-D3(BJ)": 29.6, "r²SCAN-D4": 19.2, "LC-ωPBE-D3(BJ)": 31.6, "ωB97M-V in C-PCM": 37.6}, "energy_without_thermal_terms_by_ωB97M-V_kJ_per_mol": -22.5, "centre": "Si2", "centre's_charge": 1.65, "centre's_neighbours": [{"atoms": "Si2–N5", "group": "NH₂(Si), which leaves", "length_ang": 2.2, "bond_order": 0.32, "charge": -0.95, "hydrogen_bonds_accepted": 0}, {"atoms": "Si2–C1", "group": "CH₃", "length_ang": 1.869, "bond_order": 0.83, "charge": -0.9, "angle_from_the_leaving_atom": 87}, {"atoms": "Si2–C3", "group": "CH₃", "length_ang": 1.866, "bond_order": 0.83, "charge": -0.9, "angle_from_the_leaving_atom": 91}, {"atoms": "Si2–N4", "group": "NH₃", "length_ang": 1.867, "bond_order": 0.57, "charge": -0.86, "hydrogen_bonds_accepted": 0, "angle_from_the_leaving_atom": 166}, {"atoms": "Si2–F7", "group": "F", "length_ang": 1.663, "bond_order": 0.58, "charge": -0.59, "hydrogen_bonds_accepted": 0, "angle_from_the_leaving_atom": 79}], "other_changing_bonds": [{"atoms": "N4–H18", "length_ang": 1.245, "bond_order": 0.49}, {"atoms": "O8–H18", "length_ang": 1.274, "bond_order": 0.38}], "other_imaginary_modes_counted_as_real_per_cm": ["12i"]}, {"point": "the products' complex", "molecules": "SiC₂H₁₀NOF + SiH₅N + 2 H₂O", "free_energy_at_25_C_kJ_per_mol": {"ωB97M-V": -60.3, "PBE0-D3(BJ)": -51.7, "r²SCAN-D4": -61.2, "LC-ωPBE-D3(BJ)": -56.3, "ωB97M-V in C-PCM": -53.2}, "energy_without_thermal_terms_by_ωB97M-V_kJ_per_mol": -121.3, "centre": "Si2", "centre's_charge": 1.69, "centre's_neighbours": [{"atoms": "Si2–N5", "group": "NH₂(Si), which leaves", "length_ang": 3.838, "bond_order": 0, "charge": -1.0, "hydrogen_bonds_accepted": 1}, {"atoms": "Si2–C1", "group": "CH₃", "length_ang": 1.876, "bond_order": 0.8, "charge": -0.91}, {"atoms": "Si2–C3", "group": "CH₃", "length_ang": 1.876, "bond_order": 0.8, "charge": -0.91}, {"atoms": "Si2–N4", "group": "NH₃", "length_ang": 2.118, "bond_order": 0.34, "charge": -0.77, "hydrogen_bonds_accepted": 0}, {"atoms": "Si2–F7", "group": "F", "length_ang": 1.729, "bond_order": 0.49, "charge": -0.66, "hydrogen_bonds_accepted": 0}, {"atoms": "Si2–O10", "group": "OH", "length_ang": 1.695, "bond_order": 0.69, "charge": -0.85, "hydrogen_bonds_accepted": 2}]}], "another_path": {"mechanism": "associative: the centre takes a new group, and the bond breaks afterwards", "points": ["the reactants' complex", {"point": "saddle 4", "what": "Between the two ends of its descents, Si2–F7 forms.", "unstable_mode_per_cm": "64i", "that_mode_mostly_changes": ["Si2–F7"], "free_energy_at_25_C_kJ_per_mol": {"ωB97M-V": 42.5, "PBE0-D3(BJ)": 48.6, "r²SCAN-D4": 45.0, "LC-ωPBE-D3(BJ)": 40.7, "ωB97M-V in C-PCM": 63.6}, "energy_without_thermal_terms_by_ωB97M-V_kJ_per_mol": -7.5, "centre": "Si2", "centre's_charge": 1.6, "centre's_neighbours": [{"atoms": "Si2–N5", "group": "NH₂(Si), which leaves", "length_ang": 1.908, "bond_order": 0.53, "charge": -0.93, "hydrogen_bonds_accepted": 0}, {"atoms": "Si2–C1", "group": "CH₃", "length_ang": 1.851, "bond_order": 0.87, "charge": -0.9, "angle_from_the_leaving_atom": 102}, {"atoms": "Si2–C3", "group": "CH₃", "length_ang": 1.853, "bond_order": 0.85, "charge": -0.91, "angle_from_the_leaving_atom": 100}, {"atoms": "Si2–N4", "group": "NH₂", "length_ang": 1.716, "bond_order": 0.86, "charge": -1.02, "hydrogen_bonds_accepted": 0, "angle_from_the_leaving_atom": 97}, {"atoms": "Si2–F7", "group": "F", "length_ang": 2.75, "bond_order": 0.07, "charge": -0.66, "hydrogen_bonds_accepted": 3, "angle_from_the_leaving_atom": 174}]}, {"point": "intermediate 3", "what": "an adduct", "molecules": "Si₂C₂H₁₃N₂F + 3 H₂O", "free_energy_at_25_C_kJ_per_mol": {"ωB97M-V": -5.6, "PBE0-D3(BJ)": 2.2, "r²SCAN-D4": -1.8, "LC-ωPBE-D3(BJ)": -2.2, "ωB97M-V in C-PCM": 10.2}, "energy_without_thermal_terms_by_ωB97M-V_kJ_per_mol": -65.9, "centre": "Si2", "centre's_charge": 1.63, "centre's_neighbours": [{"atoms": "Si2–N5", "group": "NH₂(Si), which leaves", "length_ang": 2.254, "bond_order": 0.28, "charge": -0.95, "hydrogen_bonds_accepted": 0}, {"atoms": "Si2–C1", "group": "CH₃", "length_ang": 1.872, "bond_order": 0.82, "charge": -0.9, "angle_from_the_leaving_atom": 88}, {"atoms": "Si2–C3", "group": "CH₃", "length_ang": 1.872, "bond_order": 0.82, "charge": -0.9, "angle_from_the_leaving_atom": 86}, {"atoms": "Si2–N4", "group": "NH₂", "length_ang": 1.754, "bond_order": 0.78, "charge": -0.99, "hydrogen_bonds_accepted": 1, "angle_from_the_leaving_atom": 85}, {"atoms": "Si2–F7", "group": "F", "length_ang": 1.758, "bond_order": 0.46, "charge": -0.6, "hydrogen_bonds_accepted": 2, "angle_from_the_leaving_atom": 175}]}, {"point": "saddle 5", "what": "Between the two ends of its descents, Si2–N5 breaks.", "unstable_mode_per_cm": "78i", "that_mode_mostly_changes": ["Si2–N5"], "free_energy_at_25_C_kJ_per_mol": {"ωB97M-V": -5.6, "PBE0-D3(BJ)": 3.0, "r²SCAN-D4": -1.3, "LC-ωPBE-D3(BJ)": -0.7, "ωB97M-V in C-PCM": 10.1}, "energy_without_thermal_terms_by_ωB97M-V_kJ_per_mol": -64.8, "centre": "Si2", "centre's_charge": 1.65, "centre's_neighbours": [{"atoms": "Si2–N5", "group": "NH₂(Si), which leaves", "length_ang": 2.464, "bond_order": 0.2, "charge": -0.97, "hydrogen_bonds_accepted": 0}, {"atoms": "Si2–C1", "group": "CH₃", "length_ang": 1.866, "bond_order": 0.83, "charge": -0.9, "angle_from_the_leaving_atom": 85}, {"atoms": "Si2–C3", "group": "CH₃", "length_ang": 1.866, "bond_order": 0.83, "charge": -0.91, "angle_from_the_leaving_atom": 83}, {"atoms": "Si2–N4", "group": "NH₂", "length_ang": 1.749, "bond_order": 0.79, "charge": -0.99, "hydrogen_bonds_accepted": 1, "angle_from_the_leaving_atom": 82}, {"atoms": "Si2–F7", "group": "F", "length_ang": 1.723, "bond_order": 0.49, "charge": -0.59, "hydrogen_bonds_accepted": 2, "angle_from_the_leaving_atom": 175}]}, "the products' complex"]}, "other_minima": [{"point": "intermediate 4", "what": "an adduct", "molecules": "Si₂C₂H₁₅N₂O⁺ + F⁻ + 2 H₂O", "free_energy_at_25_C_kJ_per_mol": {"ωB97M-V": -18.2, "PBE0-D3(BJ)": -14.8, "r²SCAN-D4": -21.2, "LC-ωPBE-D3(BJ)": -19.6, "ωB97M-V in C-PCM": -10.1}, "energy_without_thermal_terms_by_ωB97M-V_kJ_per_mol": -92.6, "centre": "Si2", "centre's_charge": 1.6, "centre's_neighbours": [{"atoms": "Si2–N5", "group": "NH₂(Si), which leaves", "length_ang": 2.124, "bond_order": 0.34, "charge": -0.94, "hydrogen_bonds_accepted": 0}, {"atoms": "Si2–C1", "group": "CH₃", "length_ang": 1.874, "bond_order": 0.82, "charge": -0.9, "angle_from_the_leaving_atom": 89}, {"atoms": "Si2–C3", "group": "CH₃", "length_ang": 1.875, "bond_order": 0.81, "charge": -0.91, "angle_from_the_leaving_atom": 91}, {"atoms": "Si2–N4", "group": "NH₃", "length_ang": 1.987, "bond_order": 0.46, "charge": -0.76, "hydrogen_bonds_accepted": 0, "angle_from_the_leaving_atom": 175}, {"atoms": "Si2–O10", "group": "OH", "length_ang": 1.66, "bond_order": 0.77, "charge": -0.92, "hydrogen_bonds_accepted": 0, "angle_from_the_leaving_atom": 83}]}], "net_reaction": {"about": "That bond's reaction with the neutral reagent, between separate molecules in the continuum with no explicit water, each at 1 mol/L but for water, which is pure. Against eight measured equilibria, ωB97M-V's net reactions are 28 kJ/mol (109%) too favourable for the four in which HF replaces a borate's OH, and 6 (47%) off on average for the rest. Against the NBS tables (Wagman et al., J. Phys. Chem. Ref. Data 11, Suppl. 2, 1982), ωB97M-V in SMD hydrates a lone HF 14 kJ/mol (43%) too weakly, and a water 4 kJ/mol (16%) too strongly, which by itself makes the side with HF too high.", "smiles": "C[Si](C)(N)N[SiH3] + F >> C[Si](C)(N)F + N[SiH3]", "free_energy_at_25_C_kJ_per_mol": {"ωB97M-V": -88.2, "PBE0-D3(BJ)": -82.3, "r²SCAN-D4": -91.3, "LC-ωPBE-D3(BJ)": -82.8, "CCSD(T)": -85.4, "ωB97M-V in C-PCM": -88.5}, "energy_without_thermal_terms_by_ωB97M-V_kJ_per_mol": -84.2}, "other_saddles_or_held_points": {"about": "These are the structures' own B3LYP-D4 energies, with no thermal terms, above the reactants' complex. None is on the paths above.", "list": [{"between": ["the products' complex", "an adduct"], "is_a_saddle": true, "energy_kJ_per_mol": 48.7, "changing_bonds_ang": ["Si–N 2.58"]}, {"between": ["the reactants' complex", "an adduct"], "is_a_saddle": true, "energy_kJ_per_mol": 51.1, "changing_bonds_ang": ["Si–O 2.44", "F–H 1.43", "O–H 1.04"]}, {"between": ["intermediate 4", "an adduct"], "is_a_saddle": true, "energy_kJ_per_mol": 54.0, "changing_bonds_ang": ["Si–F 2.18"]}, {"between": ["intermediate 4", "a side reaction's product"], "is_a_saddle": true, "energy_kJ_per_mol": 58.5, "changing_bonds_ang": ["Si–N 2.23", "N–H 1.31", "F–H 1.26", "O–H 1.21", "O–H 1.11"]}, {"between": ["intermediate 4", "an adduct"], "is_a_saddle": true, "energy_kJ_per_mol": 59.4, "changing_bonds_ang": ["N–H 1.40", "F–H 1.16", "O–H 1.14", "O–H 1.19"]}]}, "starts_in_the_search": 9659, "series": ["Si–NHSiH₃, with NH₂ or CH₃ on the centre, in which what changes is the number of CH₃ groups on the centre", "Si(CH₃)₂(NH₂)–NHSiH₃ with each etchant"], "structures_ang": {"the separate cluster": ["C 0.897 -0.432 -1.919", "Si -0.226 0.006 -0.495", "C -1.504 1.267 -0.995", "N -1.025 -1.435 0.025", "N 0.718 0.642 0.831", "Si 0.964 -0.075 2.375", "H 0.323 -0.764 -2.800", "H 1.501 0.442 -2.215", "H 1.592 -1.239 -1.634", "H -2.058 0.946 -1.892", "H -2.231 1.432 -0.182", "H -1.025 2.236 -1.218", "H -0.502 -2.303 0.130", "H -1.777 -1.390 0.711", "H 1.195 1.532 0.678", "H 1.566 -1.434 2.292", "H 1.887 0.795 3.150", "H -0.295 -0.225 3.157"], "the reactants' complex": ["C 1.820 -1.767 1.113", "Si 0.950 -0.148 0.904", "C 1.574 1.242 1.952", "N 1.312 0.390 -0.822", "N -0.748 -0.334 0.988", "Si -1.742 -1.747 0.920", "F -0.399 2.332 -1.418", "O -1.829 0.521 -2.592", "O 0.079 -1.435 -2.692", "O -1.836 2.495 0.739", "H 1.450 -2.517 0.395", "H 1.669 -2.158 2.132", "H 2.903 -1.644 0.950", "H 1.450 1.001 3.019", "H 2.643 1.429 1.761", "H 1.017 2.169 1.741", "H 2.298 0.626 -0.983", "H 0.722 1.236 -1.075", "H -1.266 0.556 1.013", "H -3.154 -1.308 0.820", "H -1.412 -2.601 -0.251", "H -1.589 -2.601 2.128", "H 1.043 -0.345 -1.511", "H -2.123 0.858 -3.451", "H -1.308 1.267 -2.176", "H -0.265 -2.198 -2.202", "H -0.673 -0.788 -2.712", "H -1.272 2.491 -0.085", "H -1.313 2.977 1.396"], "saddle 1": ["C -0.093 -1.887 0.596", "Si -0.192 -0.558 -0.696", "C -1.831 -0.022 -1.376", "N 0.335 -1.669 -2.174", "N 1.071 0.607 -0.799", "Si 2.783 0.418 -0.687", "F -0.891 0.875 1.236", "O 1.106 0.794 2.927", "O -3.187 -0.105 1.995", "O -0.515 3.230 0.202", "H -0.708 -2.750 0.291", "H 0.949 -2.236 0.695", "H -0.437 -1.538 1.577", "H -1.717 0.290 -2.427", "H -2.536 -0.869 -1.349", "H -2.266 0.809 -0.808", "H 0.427 -1.131 -3.044", "H -0.352 -2.410 -2.360", "H 0.743 1.561 -0.618", "H 3.475 1.420 -1.536", "H 3.126 -0.952 -1.144", "H 3.301 0.578 0.702", "H 0.364 0.810 2.266", "H -0.703 2.366 0.658", "H 1.911 0.729 2.392", "H -3.135 -0.206 2.957", "H 1.233 -2.145 -2.028", "H 0.046 3.720 0.819", "H -2.305 0.273 1.732"], "intermediate 1": ["C 0.625 1.867 -0.307", "Si -0.760 0.834 0.427", "C -2.017 1.662 1.546", "N -1.977 1.334 -1.200", "N -0.980 -0.850 -0.063", "Si -0.633 -2.212 0.963", "F 0.272 0.258 1.750", "O 0.939 -1.178 -2.197", "O 2.999 -0.146 1.567", "O 3.373 -1.343 -0.939", "H 1.374 1.210 -0.778", "H 1.141 2.418 0.495", "H 0.293 2.594 -1.063", "H -1.687 1.683 2.595", "H -2.981 1.128 1.502", "H -2.204 2.699 1.223", "H -1.579 1.030 -2.094", "H -2.096 2.349 -1.266", "H -1.742 -1.040 -0.713", "H -1.228 -3.400 0.293", "H -1.228 -2.124 2.322", "H 0.822 -2.455 1.105", "H 2.034 -0.005 1.633", "H 3.577 -2.283 -0.822", "H 0.277 -1.065 -1.470", "H 3.125 -0.573 0.690", "H -2.919 0.934 -1.144", "H 0.678 -1.996 -2.646", "H 2.502 -1.329 -1.409"], "saddle 2": ["C -0.766 1.529 -0.100", "Si -0.701 -0.185 -0.842", "C -0.614 -0.400 -2.697", "N -2.772 -0.174 -0.966", "N 1.155 -0.488 -0.452", "Si 1.819 -2.117 -0.658", "F -1.007 -1.536 0.086", "O 1.473 0.170 1.971", "O 2.034 2.763 2.098", "O -0.797 -0.322 3.255", "H 0.208 2.036 -0.169", "H -1.033 1.465 0.967", "H -1.523 2.154 -0.598", "H -0.885 -1.433 -2.970", "H 0.394 -0.203 -3.091", "H -1.324 0.272 -3.205", "H -3.208 -0.070 -0.045", "H -3.138 -1.045 -1.364", "H 1.711 0.190 -0.985", "H 1.145 -2.839 -1.761", "H 3.266 -2.008 -0.961", "H 1.635 -2.863 0.607", "H 1.406 3.175 1.487", "H -0.777 0.229 4.050", "H 1.330 -0.180 0.711", "H 1.825 1.781 2.048", "H -3.127 0.590 -1.548", "H 2.197 -0.354 2.344", "H 0.074 -0.134 2.789"], "intermediate 2": ["C -1.607 0.451 -2.161", "Si -0.743 -0.370 -0.727", "C -1.435 -0.314 1.003", "N -1.729 -2.108 -1.100", "N 0.543 1.090 -0.410", "Si 1.880 1.313 -1.577", "F 0.600 -1.306 -1.050", "O 1.723 0.707 1.963", "O 2.273 -1.779 1.343", "O 0.136 1.159 3.988", "H -2.683 0.211 -2.151", "H -1.195 0.074 -3.112", "H -1.496 1.546 -2.155", "H -2.467 -0.693 1.041", "H -1.420 0.707 1.412", "H -0.819 -0.945 1.664", "H -1.541 -2.467 -2.041", "H -1.457 -2.850 -0.447", "H 0.004 1.959 -0.320", "H 1.401 1.008 -2.942", "H 2.977 0.405 -1.189", "H 2.332 2.721 -1.506", "H 2.519 1.256 2.006", "H 0.759 0.991 3.201", "H -0.748 0.968 3.642", "H 1.843 -1.865 0.478", "H -2.746 -2.006 -1.021", "H 1.005 0.949 0.568", "H 2.092 -0.815 1.602"], "saddle 3": ["C 1.202 0.021 -1.305", "Si -0.556 -0.256 -0.735", "C -1.599 -1.553 -1.578", "N -1.258 1.275 -1.540", "N 0.264 -1.764 0.642", "Si -0.839 -2.438 1.856", "F -1.125 0.315 0.720", "O -0.113 3.276 -0.529", "O 2.084 -0.009 2.181", "O 1.384 2.545 1.485", "H 1.754 -0.924 -1.414", "H 1.745 0.645 -0.578", "H 1.217 0.549 -2.271", "H -2.625 -1.530 -1.174", "H -1.668 -1.317 -2.652", "H -1.213 -2.577 -1.471", "H -2.264 1.386 -1.380", "H -0.694 2.283 -1.075", "H 1.028 -1.253 1.120", "H -2.193 -2.569 1.277", "H -0.370 -3.779 2.286", "H -0.857 -1.523 3.016", "H 3.028 -0.070 1.975", "H 0.804 2.825 0.697", "H 0.708 -2.486 0.068", "H 1.824 0.905 1.902", "H -1.129 1.281 -2.555", "H 0.423 3.704 -1.213", "H 1.039 3.035 2.245"], "the products' complex": ["C -2.164 0.283 1.176", "Si -0.771 -0.812 0.558", "C -0.891 -2.683 0.644", "N -1.827 -0.942 -1.274", "N 2.611 0.975 0.868", "Si 2.192 2.643 1.155", "F 0.218 -0.640 1.967", "O -0.253 2.075 -1.957", "O 1.369 -1.519 -2.598", "O 0.417 -0.121 -0.433", "H -2.149 1.245 0.637", "H -2.077 0.496 2.251", "H -3.148 -0.177 0.991", "H -0.538 -3.077 1.609", "H -1.927 -3.025 0.488", "H -0.276 -3.135 -0.153", "H -1.971 -0.021 -1.697", "H -1.323 -1.503 -1.967", "H 3.481 0.816 0.355", "H 3.042 3.326 2.167", "H 0.787 2.687 1.625", "H 2.325 3.360 -0.135", "H 1.398 -2.443 -2.310", "H -0.624 2.709 -1.326", "H 2.603 0.365 1.689", "H 1.032 -1.027 -1.811", "H -2.750 -1.367 -1.161", "H -0.014 1.293 -1.405", "H 1.227 0.218 0.046"], "saddle 4": ["C 1.348 1.117 0.434", "Si 0.493 -0.462 -0.019", "C -0.011 -1.561 1.385", "N -0.441 -0.391 -1.457", "N 1.937 -1.483 -0.736", "Si 2.514 -1.022 -2.411", "F -1.685 1.034 0.741", "O -1.399 3.110 -0.791", "O -1.239 1.432 3.268", "O -3.506 -0.786 0.361", "H 0.773 1.666 1.191", "H 1.478 1.766 -0.445", "H 2.344 0.896 0.851", "H -0.348 -2.539 1.006", "H 0.844 -1.729 2.061", "H -0.829 -1.111 1.964", "H -0.770 -1.269 -1.861", "H -1.201 0.285 -1.458", "H 2.723 -1.447 -0.071", "H 1.585 -1.640 -3.369", "H 3.873 -1.590 -2.532", "H 2.538 0.449 -2.476", "H 1.668 -2.479 -0.742", "H -1.537 2.321 -0.198", "H -2.286 3.469 -0.937", "H -1.615 2.300 3.472", "H -1.416 1.300 2.295", "H -3.037 -1.540 -0.024", "H -2.799 -0.097 0.498"], "intermediate 3": ["C 1.479 -0.374 0.196", "Si -0.007 0.673 -0.254", "C 0.264 2.510 -0.484", "N -1.621 -0.001 -0.113", "N -0.239 1.137 1.940", "Si -0.670 -0.141 3.100", "F 0.038 0.236 -1.957", "O 2.164 0.768 -3.632", "O -1.446 -2.788 0.164", "O -0.241 -2.562 -2.389", "H 1.173 -1.416 0.380", "H 2.189 -0.383 -0.646", "H 2.013 -0.015 1.087", "H 0.516 2.749 -1.528", "H -0.641 3.077 -0.212", "H 1.085 2.869 0.158", "H -2.122 -0.064 -0.999", "H -2.257 0.383 0.583", "H 0.668 1.555 2.172", "H -2.111 -0.421 2.926", "H 0.141 -1.338 2.802", "H -0.410 0.305 4.490", "H -0.105 -1.597 -2.363", "H 2.553 -0.092 -3.853", "H 1.420 0.554 -3.034", "H -0.769 -2.990 0.827", "H -1.513 -1.791 0.166", "H -0.645 -2.756 -1.514", "H -0.908 1.913 1.987"], "saddle 5": ["C 1.433 -0.332 0.087", "Si -0.052 0.695 -0.385", "C 0.185 2.543 -0.493", "N -1.648 0.025 -0.135", "N -0.223 1.147 2.031", "Si -0.586 -0.159 3.156", "F -0.057 0.309 -2.064", "O 2.219 0.391 -3.688", "O -1.420 -2.753 0.125", "O -0.307 -2.563 -2.463", "H 1.127 -1.345 0.388", "H 2.104 -0.429 -0.781", "H 2.008 0.110 0.914", "H 0.401 2.846 -1.530", "H -0.719 3.078 -0.162", "H 1.022 2.873 0.142", "H -2.218 0.000 -0.982", "H -2.218 0.395 0.622", "H 0.697 1.566 2.194", "H -1.998 -0.547 2.942", "H 0.316 -1.293 2.865", "H -0.405 0.247 4.574", "H -0.188 -1.598 -2.485", "H 2.900 -0.065 -3.171", "H 1.429 0.365 -3.116", "H -0.718 -2.937 0.768", "H -1.509 -1.758 0.125", "H -0.680 -2.727 -1.568", "H -0.897 1.915 2.090"], "intermediate 4": ["C 0.306 -1.409 -1.928", "Si 0.496 -0.368 -0.381", "C 1.814 -0.839 0.866", "N -0.879 -1.390 0.625", "N 1.866 0.860 -1.442", "Si 2.219 2.430 -0.662", "F -2.547 1.316 1.084", "O -1.541 0.138 3.157", "O -3.672 -0.590 -0.267", "O -0.348 1.053 -0.226", "H -0.232 -2.351 -1.749", "H -0.251 -0.841 -2.692", "H 1.291 -1.655 -2.356", "H 1.794 -1.931 1.024", "H 2.837 -0.562 0.573", "H 1.598 -0.367 1.838", "H -0.636 -2.383 0.682", "H -1.000 -1.052 1.593", "H 2.718 0.315 -1.613", "H 2.216 2.254 0.804", "H 3.568 2.875 -1.092", "H 1.212 3.412 -1.104", "H -3.310 0.195 0.232", "H 1.456 1.015 -2.369", "H -1.198 1.121 0.296", "H -2.253 -0.247 3.688", "H -1.812 -1.333 0.188", "H -2.000 0.634 2.422", "H -3.715 -0.303 -1.191"]}, "run_times": ["search by a learned potential (OrbMol-v2) plus a model of solvation (29 atoms): 792 s on 32 vCPUs (AMD EPYC).", "convergence of saddles, with the descents to their ends, by B3LYP-D4 in C-PCM water, in PySCF, 9 runs (29 atoms): 407 to 1,004 s each on 8 vCPUs (AMD EPYC, Intel Xeon).", "relaxation of the lowest candidates by B3LYP-D4 in C-PCM water, in PySCF, 6 runs (29 atoms): 169 to 443 s each on 8 vCPUs (AMD EPYC, Intel Xeon).", "vibrations by B3LYP-D4 in C-PCM water, in PySCF, 12 runs (18 to 29 atoms): 185 to 959 s each on 16 vCPUs (AMD EPYC, Intel Xeon).", "search by a learned potential (OrbMol-v2) plus a model of solvation, 3 runs (11 to 18 atoms): 31 to 253 s each on 16 vCPUs (AMD EPYC).", "relaxation of the lowest candidates by B3LYP-D4 in C-PCM water, in PySCF, 5 runs (2 to 18 atoms): 12 to 250 s each on 4 vCPUs (AMD EPYC, Intel Xeon).", "vibrations by B3LYP-D4 in C-PCM water, in PySCF, 4 runs (2 to 13 atoms): 7 to 137 s each on 4 vCPUs (AMD EPYC).", "search by a learned potential (OrbMol-v2) plus a model of solvation, 2 runs (2 to 7 atoms): 11 to 22 s each on 4 vCPUs (AMD EPYC).", "def2-TZVPD single points in PySCF, in four functionals in SMD water, and in ωB97M-V also in C-PCM and a vacuum, 16 runs (2 to 29 atoms): 11 to 1,096 s each on 4 vCPUs (AMD EPYC).", "ωB97M-V/def2-QZVPPD single point in SMD water, in PySCF, 11 runs (29 atoms): 185 to 321 s each on 16 vCPUs (AMD EPYC, Intel Xeon).", "ωB97M-V/def2-QZVPPD single point in SMD water, in PySCF, 2 runs (11 to 18 atoms): 45 to 239 s each on 4 vCPUs (AMD EPYC, Intel Xeon)."]}